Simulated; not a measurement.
{"material": "amorphous Fe₆₅Al₂₀B₁₅", "nominal_atomic_percent": {"Al": 20.0, "B": 15.0, "Fe": 65.0}, "how_its_cells_were_made": "The learned potential PET-OMat-S 1.0 cooled 4 melts of about 100 atoms (starting temperature 2400 to 2600 K) at 67 to 72 K/ps, with its pressure corrected to DFT's, to 45% of their starting temperature, and then to 300 K in a few ps. VASP, in r²SCAN at one k-point, with collinear spin from a ferromagnetic start, then relaxed each glass's atoms and volume at 0 K. So fast a quench leaves more disorder than a real glass has, and the composition may really crystallise or unmix.", "cell": "Number 3 of 4. One cell's values scatter about the glass's.", "atoms_in_the_cell": {"Al": 19, "B": 15, "Fe": 63}, "structure": {"method": "A learned potential's quench, relaxed in r²SCAN by VASP.", "cubic_cell_side_angstrom": 10.324, "positions_angstrom": {"Al": [[5.53, 3.86, 0.77], [0.32, 5.95, 4.02], [2.41, 3.36, 7.5], [6.43, 9.83, 0.57], [1.6, 3.31, 3.46], [10.03, 5.19, 0.2], [7.17, 8.01, 2.6], [0.02, 9.18, 2.03], [4.67, 0.41, 4.82], [0.62, 7.63, 10.25], [2.25, 6.91, 6.32], [6.03, 2.55, 4.73], [2.99, 0.7, 7.0], [3.55, 5.78, 4.33], [9.95, 4.1, 7.24], [9.32, 0.25, 10.24], [3.79, 9.57, 10.2], [9.96, 0.15, 4.33], [8.58, 2.2, 8.54]], "B": [[5.83, 4.38, 7.57], [7.64, 8.07, 8.31], [7.05, 6.73, 9.5], [3.31, 8.98, 3.72], [9.43, 0.25, 7.73], [0.88, 1.67, 0.03], [8.3, 2.18, 2.1], [4.93, 4.08, 3.61], [8.37, 7.45, 6.88], [4.19, 5.83, 0.9], [4.36, 3.86, 8.49], [7.76, 4.02, 4.69], [4.97, 6.98, 5.94], [3.45, 2.91, 0.98], [4.09, 9.22, 7.9]], "Fe": [[4.81, 2.54, 6.91], [4.13, 2.21, 2.89], [6.34, 1.27, 2.56], [9.36, 2.82, 0.48], [10.28, 7.37, 6.23], [3.03, 4.61, 9.9], [7.58, 5.66, 0.99], [7.66, 4.54, 9.01], [8.46, 9.41, 6.3], [0.82, 9.73, 6.34], [3.52, 3.19, 5.03], [6.76, 1.05, 6.6], [3.0, 1.97, 9.46], [1.44, 3.41, 1.04], [1.73, 6.0, 1.68], [6.1, 2.7, 8.87], [7.48, 3.47, 6.66], [1.37, 10.01, 10.1], [9.21, 1.58, 6.24], [5.82, 9.0, 6.61], [5.76, 8.39, 8.98], [8.08, 5.78, 3.6], [9.51, 4.09, 2.45], [8.63, 5.62, 5.94], [2.21, 0.47, 3.9], [1.42, 8.26, 4.09], [8.28, 8.19, 0.15], [2.0, 8.68, 8.21], [8.33, 2.0, 4.09], [2.34, 9.02, 1.84], [6.54, 6.36, 7.35], [5.16, 0.54, 8.53], [9.5, 6.86, 1.98], [8.31, 0.01, 2.25], [9.06, 6.44, 8.61], [0.7, 3.42, 9.2], [7.48, 10.2, 8.58], [5.63, 5.8, 2.68], [9.8, 3.69, 4.84], [9.21, 8.08, 4.21], [7.03, 7.41, 5.16], [7.22, 1.81, 0.32], [3.73, 7.29, 2.36], [5.07, 8.1, 4.19], [4.0, 5.13, 6.78], [1.15, 2.05, 5.64], [0.11, 1.52, 2.22], [7.02, 3.76, 2.78], [1.29, 5.85, 8.4], [9.74, 8.73, 8.36], [0.83, 1.16, 8.19], [5.54, 7.43, 0.77], [1.59, 4.67, 5.7], [4.65, 9.85, 2.37], [4.82, 1.42, 0.63], [5.94, 5.01, 5.27], [3.08, 7.17, 10.05], [3.42, 8.85, 5.82], [7.15, 9.99, 4.4], [2.49, 1.07, 1.46], [5.25, 5.61, 9.33], [3.5, 4.49, 2.23], [4.1, 7.21, 7.84]]}}, "density": {"method": "The volume that VASP's r²SCAN gave after the learned potential's quench.", "known_error": "Against 31 measured amorphous metals it was 3% high on average, and its root-mean-square error in a change was 9%.", "g_per_cm3": 6.33}}